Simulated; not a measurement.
{"formula": "Ca2In9Sn", "space_group": "P4/mmm", "property": "plasma frequency and Fermi velocity", "method": {"name": "r²SCAN", "program": "The DFT code and BoltzTraP2 26.3.1", "known_error": "In our tests on 28 metals, its plasma frequencies missed the measured ones by 13% in the median and were mostly too high, most of all in the magnets Fe and FeSn, at 1.7 and 2.6 times the measured."}, "notes": ["BoltzTraP2 interpolated the bands from 1125 irreducible k-points. The sums over the Fermi surface are at 300 K, without spin–orbit coupling. The plasma frequency is Drude's, unscreened. All electrons are taken to have one mean free path λ, which isn't calculated. Correlations that make electrons heavier are left out.", "The remaining notes are on the crystal's structure and ground state.", "r²SCAN puts grey tin, the reference for Sn, about 0.1 eV per atom too far below white tin, the metal (against the real difference in Mehl et al., arXiv:2010.07168). So a metal's formation energy can be about 0.1 eV too high for each Sn atom, as our fit to measured intermetallics also finds, with a wide scatter. That changes its energy above the hull only where elemental Sn is a competing phase."], "structure": {"cell": {"a": 4.71, "c": 14.156}, "sites": [["Ca", "2g", 0, 0, 0.3336], ["In", "1c", 0.5, 0.5, 0], ["In", "2e", 0, 0.5, 0.5], ["In", "2h", 0.5, 0.5, 0.338], ["In", "4i", 0, 0.5, 0.1656], ["Sn", "1a", 0, 0, 0]], "relaxed_in": "r²SCAN", "starting_structure": "a calculated one from the Alexandria database"}, "values": {"plasma_frequency_eV": 5.59, "rms_fermi_velocity_1e5_m_per_s": 8.67, "resistivity_times_mean_free_path_1e-16_ohm_m2": 14.5, "lowest_plasma_frequency_eV": 4.89, "highest_plasma_frequency_eV": 5.91, "resistivity_times_mean_free_path_along_best_axis_1e-16_ohm_m2": 13.2, "resistivity_times_mean_free_path_along_worst_axis_1e-16_ohm_m2": 18.1}, "ground_state": {"method": "r²SCAN", "program": "dft", "energy_above_hull_meV_per_atom": 65, "magnetic_order": "none"}, "notes_on_the_results": {"notes": ["The plasma frequency is 5.91 eV in the ab plane and 4.89 along c, with a root mean square of 5.59. On their own k-mesh, these sums have 0.42 states per eV and atom at the Fermi level.", "The resistivity times λ is 13.2 × 10⁻¹⁶ Ω m² in the ab plane and 18.1 along c, with a harmonic mean of 14.5."]}, "run_times": {"this_property": ["r²SCAN single point with band energies (12 atoms, 144 k-points, bands at 40 k-points): 28 s on 4 vCPUs (AMD EPYC).", "r²SCAN single point with band energies, 8 runs (12 atoms, 144 k-points): from 18 s (bands at 84 k-points) to 53 s (bands at 1,125 k-points) on 16 vCPUs (AMD EPYC), summing to 4.5 min.", "BoltzTraP2, band interpolation and Boltzmann transport, 5 runs (12 atoms, 8 bands): from 8 s (40 irreducible k-points) to 25 s (1,125 irreducible k-points) on 4 vCPUs (AMD EPYC), summing to 76 s.", "Together these used 79 vCPU-minutes."]}}